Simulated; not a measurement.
{"formula": "CaYAsSe", "space_group": "R3m", "property": "Bader charges", "method": {"name": "r²SCAN+rVV10, with Bader's analysis of the density", "program": "our DFT code", "known_error": "In our tests on over 100 crystals, our DFT code's and VASP's mean charges of an element differed by 0.01 e in the median, and by about 0.3 e at most, in perchlorates, where our DFT code's match a calculation with all the electrons."}, "notes": ["A Bader charge is not an oxidation state: in a salt it's usually smaller, and in an alloy it also counts how the atoms share the space.", "Our own script averages the atoms' charges, and gives any maximum of the density on a bond between two like atoms of a non-metal or metalloid to those atoms."], "caution": "The crystal's structure or ground state is in some doubt; see the notes after the results.", "values": {"mean_charges_e": {"Ca": 1.46, "Y": 1.88, "As": -1.87, "Se": -1.47}, "mean_basin_volumes_Å3": {"Ca": 13.9, "Y": 15.6, "As": 36.3, "Se": 35.7}}, "structure": {"cell": {"a": 4.145, "c": 20.466}, "sites": [["Ca", "3a", 0, 0, 0], ["Y", "3a", 0, 0, 0.4921], ["As", "3a", 0, 0, 0.7506], ["Se", "3a", 0, 0, 0.2446]], "relaxed_in": "r²SCAN+rVV10", "starting_structure": "a calculated one from the Alexandria database"}, "ground_state": {"method": "r²SCAN+rVV10", "program": "our DFT code", "energy_above_hull_meV_per_atom": 79, "magnetic_order": "none"}, "notes_on_the_results": {"notes": ["The remaining notes are on the crystal's structure and ground state.", "At its size, the gap in r²SCAN+rVV10 is typically 20 to 40% too narrow, by our tests, and can be under half the real one."]}, "run_times": {"this_property": ["Our DFT code, r²SCAN+rVV10 single point with Bader charges (4 atoms, 392 k-points): 10 s on 4 vCPUs (AMD EPYC)."]}}